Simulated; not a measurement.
{"formula": "PbZrO3", "space_group": "Imma", "property": "Seebeck coefficient against doping and temperature", "of": {"carriers": "electrons"}, "method": {"name": "Boltzmann equation at a constant relaxation time, on HSE06's bands with spin–orbit coupling, as our own script fitted them to its levels and r²SCAN's", "program": "The DFT code and BoltzTraP2 26.3.1", "known_error": "In our only tests with gaps over 1 eV in r²SCAN, on three oxides and TiCoSb, whose gaps reach 2.2 eV, it fell short of all 14 measured coefficients, typically by a third."}, "notes": ["BoltzTraP2 interpolated the bands from 201 k-points that symmetry leaves distinct, and misses further points near the edges by about 1 meV.", "Each mass is that of one parabolic band with as many electrons and the same conductivity or Seebeck coefficient.", "The values without an axis are for grains of all orientations side by side.", "While one sign of carrier conducts, the coefficient depends on how the relaxation time changes with energy, and not on its length. The second set of values has scattering in proportion to the density of states, which in doped crystals missed measurements by more, nearly always falling short, and sometimes had the wrong sign.", "The highest power factor is sought among the dopings of 10¹⁷ to 10²¹ per cm³ that give the coefficient the carriers' own sign, and leave the Fermi level within 0.5 eV of the gap.", "Doping only moves the Fermi level in the static crystal's bands, which is crude at 10²¹ per cm³. Phonon drag and polarons are left out, and whether the crystal can be so doped or so heated isn't calculated.", "The remaining notes are on the crystal's structure and ground state.", "The gap in r²SCAN is typically 20 to 30% too narrow, by our tests.", "With spin–orbit coupling a gap in r²SCAN is usually too narrow, so it needn't be nearer the real one than the gap without."], "caution": "Some of these results are doubtful; see the notes after them.", "structure": {"cell": {"a": 5.857, "b": 8.196, "c": 5.897}, "sites": [["Pb", "4e", 0, 0.25, 0.481], ["Zr", "4a", 0, 0, 0], ["O", "4e", 0, 0.25, 0.9249], ["O", "8g", 0.25, 0.0455, 0.25]], "relaxed_in": "r²SCAN", "starting_structure": "a calculated one from the Open Quantum Materials Database"}, "values": {"net_doping_per_cm3": [1e+18, 1e+19, 1e+20, 1e+21], "seebeck_coefficient_microvolt_per_K": {"300 K": [-365, -179, -52, null], "600 K": [-456, -262, -100, null], "900 K": [-511, -315, -139, null]}, "seebeck_coefficient_with_scattering_by_density_of_states_microvolt_per_K": {"300 K": [-314, -136, -28, null], "600 K": [-404, -212, -60, null], "900 K": [-455, -260, -90, null]}, "seebeck_coefficient_by_axis_microvolt_per_K": {"a": {"300 K": [-364, -178, -51, null], "600 K": [-454, -260, -98, null], "900 K": [-508, -312, -136, null]}, "b": {"300 K": [-365, -179, -53, null], "600 K": [-456, -262, -100, null], "900 K": [-511, -315, -139, null]}, "c": {"300 K": [-366, -179, -53, null], "600 K": [-457, -263, -101, null], "900 K": [-513, -317, -141, null]}}, "conductivity_over_relaxation_time_1e18_per_ohm_m_s": {"300 K": [0.079, 0.78, 7.0, null], "600 K": [0.075, 0.75, 6.9, null], "900 K": [0.071, 0.71, 6.6, null]}, "conductivity_over_relaxation_time_by_axis_1e18_per_ohm_m_s": {"a": {"300 K": [0.063, 0.63, 5.5, null], "600 K": [0.06, 0.59, 5.4, null], "900 K": [0.056, 0.56, 5.1, null]}, "b": {"300 K": [0.12, 1.2, 11, null], "600 K": [0.12, 1.1, 11, null], "900 K": [0.11, 1.1, 10, null]}, "c": {"300 K": [0.053, 0.53, 4.8, null], "600 K": [0.051, 0.51, 4.7, null], "900 K": [0.049, 0.48, 4.5, null]}}, "fermi_level_above_the_conduction_band_bottom_eV": {"300 K": [-0.04, 0.03, 0.2, null], "600 K": [-0.14, -0.02, 0.18, null], "900 K": [-0.27, -0.08, 0.16, null]}, "conductivity_mass_in_electron_masses": {"300 K": [0.36, 0.36, 0.4, null], "600 K": [0.37, 0.38, 0.41, null], "900 K": [0.39, 0.4, 0.43, null]}, "seebeck_mass_in_electron_masses": {"300 K": [0.37, 0.37, 0.38, null], "600 K": [0.37, 0.37, 0.39, null], "900 K": [0.38, 0.38, 0.39, null]}, "highest_power_factor_over_relaxation_time_1e10_W_per_m_K2_s": {"300 K": 2.6, "600 K": 7.2, "900 K": 13}, "doping_at_that_power_factor_per_cm3": {"300 K": 2e+19, "600 K": 5e+19, "900 K": 1e+20}, "seebeck_coefficient_at_that_power_factor_microvolt_per_K": {"300 K": -131, "600 K": -136, "900 K": -139}, "gap_of_these_bands_eV": 2.82}, "ground_state": {"method": "r²SCAN", "program": "dft", "energy_above_hull_meV_per_atom": 47, "magnetic_order": "none"}, "notes_on_the_results": {"notes": ["The bands are r²SCAN's, corrected by a fit to HSE06's own levels at 54 k-points. Near the edges the fit misses a point that is left out of it by about 2 meV, on average.", "The bands have a gap of 2.82 eV, against a gap of 2.25 eV in r²SCAN with spin–orbit coupling.", "Within 0.3 eV of their bottom, the conduction bands have minima at the zone-boundary point k = (0, 1, 0) (one valley). Here k is in the reciprocal axes of the conventional cell. Valleys with a barrier of under 15 meV between them count as one.", "A null Seebeck coefficient at one doping is where the Fermi level would lie over 0.5 eV beyond the gap, which wasn't calculated.", "The remaining notes are on the crystal's structure and ground state.", "Another structure of this formula, a measured one (COD 2003071) in space group Pbam, lies 13 meV per atom below the crystal."]}, "run_times": {"this_property": ["r²SCAN+SOC single point with band energies, 4 runs (10 atoms, 4×4×4 k-mesh): from 9 s (bands at 20 k-points) to 22 s (bands at 131 k-points) on 16 vCPUs (AMD EPYC), summing to 52 s.", "r²SCAN+SOC single point with band energies (10 atoms, 4×4×4 k-mesh, bands at 8 k-points): 15 s on 4 vCPUs (AMD EPYC).", "Gaussian-process model of a hybrid's correction to the bands, 3 runs: 1 s each on 4 vCPUs (Intel Xeon), summing to 3 s.", "HSE06+SOC single point with band energies, 2 runs (10 atoms, 3×3×3 k-mesh, light settings): 45 s (bands at 20 k-points) and 68 s (bands at 26 k-points) on 16 vCPUs (AMD EPYC).", "BoltzTraP2, band interpolation and Boltzmann transport (10 atoms, 5 bands, 201 irreducible k-points): 5 s on 4 vCPUs (Intel Xeon).", "BoltzTraP2, band interpolation and search for valleys (10 atoms, 5 bands, 201 irreducible k-points): 2 s on 4 vCPUs (Intel Xeon).", "Together these used 46 vCPU-minutes."]}}